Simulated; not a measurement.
{"formula": "MnNpO4(OH)2", "space_group": "P-1", "property": "Bader charges", "method": {"name": "r²SCAN+U (U = 1.7 eV on Mn and 1 eV on Np), with Bader's analysis of the density", "program": "our DFT code", "known_error": "In our tests on over 100 crystals, our DFT code's and VASP's mean charges of an element differed by 0.01 e in the median, and by about 0.3 e at most, in perchlorates, where our DFT code's match a calculation with all the electrons."}, "notes": ["Sites are numbered by element in the order of the structure's list, and are given only where an element's atoms differ by 0.05 e or more.", "A Bader charge is not an oxidation state: in a salt it's usually smaller, and in an alloy it also counts how the atoms share the space.", "Our own script averages the atoms' charges, and gives any maximum of the density on a bond between two like atoms of a non-metal or metalloid to those atoms.", "The values leave out spin–orbit coupling.", "The remaining notes are on the crystal's structure and ground state.", "In our tests on oxides, the gap in r²SCAN with a U missed measured ones by 0.5 eV on average, and was about as often too wide as too narrow.", "With spin–orbit coupling a gap in r²SCAN+U is usually too narrow, so it needn't be nearer the real one than the gap without.", "r²SCAN+U can choose the wrong magnetic order, or give one to a crystal that really has none."], "values": {"mean_charges_e": {"Mn": 1.91, "Np": 3.01, "O": -1.02, "H": 0.61}, "charges_of_unlike_sites_e": {"O1": -1.19, "O2": -0.9, "O3": -0.98}, "mean_basin_volumes_Å3": {"Mn": 8.1, "Np": 13.6, "O": 13.7, "H": 2.2}}, "structure": {"cell": {"a": 4.944, "b": 5.013, "c": 5.53, "alpha": 64.32, "beta": 65.88, "gamma": 66.29}, "sites": [["Mn", "1a", 0, 0, 0], ["Np", "1h", 0.5, 0.5, 0.5], ["O", "2i", 0.0682, 0.7768, 0.7661], ["O", "2i", 0.2759, 0.5725, 0.2737], ["O", "2i", 0.3602, 0.1293, 0.7583], ["H", "2i", 0.1222, 0.2511, 0.2176]], "relaxed_in": "r²SCAN+U (U = 1.7 eV on Mn and 1 eV on Np)", "starting_structure": "a calculated one from the Alexandria database"}, "ground_state": {"method": "r²SCAN+U", "program": "our DFT code", "energy_above_hull_meV_per_atom": 100, "magnetic_order": "ferromagnetic"}, "run_times": {"this_property": ["Our DFT code, r²SCAN+U single point with Bader charges (10 atoms, 384 k-points, spin-polarised): 28 s on 16 vCPUs (Intel Xeon)."]}}